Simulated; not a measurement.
{"formula": "C8H2Ni2O6", "space_group": "R-3", "property": "band gap", "method": {"name": "HSE06, without phonons or spin–orbit coupling", "program": "dft", "known_error": "In our tests on 44 magnetic insulators of 3d metals, HSE06 missed the measured gap, mostly an edge of absorption, by 0.7 eV on average, and was usually too wide."}, "notes": ["Excitations within a partly filled d shell can absorb light far below this gap.", "Coordinates of k are in the reciprocal axes of the conventional cell.", "The remaining notes are on the crystal's structure and ground state.", "r²SCAN+rVV10 can choose the wrong magnetic order, or give one to a crystal that really has none."], "values": {"band_gap_eV": 2.88, "gap_type": "direct", "valence_top_at": "Γ", "conduction_bottom_at": "Γ", "least_direct_gap_eV": 2.88}, "structure": {"cell": {"a": 25.663, "c": 6.705}, "sites": [["Ni", "18f", 0.0183, 0.3052, 0.1863], ["H", "18f", 0.0306, 0.526, 0.1504], ["C", "18f", 0.0044, 0.4584, 0.3753], ["C", "18f", 0.0118, 0.4188, 0.2325], ["C", "18f", 0.0133, 0.5574, 0.422], ["C", "18f", 0.017, 0.5146, 0.3043], ["O", "18f", -0.0002, 0.3665, 0.2935], ["O", "18f", 0.0275, 0.6102, 0.3366], ["O", "18f", 0.0292, 0.4357, 0.0572]], "relaxed_in": "r²SCAN+rVV10", "starting_structure": "a measured one from the Crystallography Open Database"}, "ground_state": {"method": "r²SCAN+rVV10", "program": "dft", "energy_above_hull_meV_per_atom": 270, "band_gap_eV": 1.53, "magnetic_order": "antiferromagnetic"}, "notes_on_the_results": {"notes": ["The conduction bands are as low at the zone-boundary point k = (0.5, 0.5, 0), to within 0.01 eV."]}, "run_times": {"this_property": ["HSE06 single point with band energies (54 atoms, 5 k-points, bands at 5 k-points, spin-polarised): 8.4 min on 32 vCPUs (Intel Xeon)."]}}